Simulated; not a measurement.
{"formula": "NaGaSi2O6", "space_group": "C2/c", "property": "electronic permittivity and Born charges", "method": {"name": "HSE06 perturbation theory, with the ions held, on the structure from r²SCAN", "program": "dft", "known_error": "In our tests of HSE06 on 19 crystals without moments, the electronic permittivity was typically 2% from the measured one, and at worst 35% too low."}, "notes": ["The indices and the reflectance, at normal incidence, hold well below the gap and above the vibrations, and the polarisability is by Clausius and Mossotti's relation. A single permittivity is a mean over directions, and the single index and the reflectance follow from the mean electronic permittivity. The principal indices are listed lowest first, and the birefringence is their spread.", "Tensors have x along a and y in the plane of a and b, and a Born tensor is that of the atom at its site's listed position, with a row for each direction of the field. An element's sites are numbered in the structure's order.", "The structure's stability wasn't tested in HSE06.", "The remaining notes are on the crystal's structure and ground state.", "The gap in r²SCAN is typically 20 to 30% too narrow, by our tests."], "values": {"electronic_permittivity": 2.83, "refractive_index": 1.68, "principal_refractive_indices": [1.677, 1.678, 1.688], "birefringence": 0.01, "reflectance_below_the_gap": 0.065, "electronic_polarisability_Å3_per_formula_unit": 9.44, "electronic_permittivity_tensor": [[2.82, 0, 0.01], [0, 2.82, 0], [0.01, 0, 2.84]], "born_charges_e": [{"site": "Na", "mean": 1.11, "tensor": [[1.11, 0, 0.01], [0, 1.11, 0], [0.01, 0, 1.12]]}, {"site": "Ga", "mean": 3.32, "tensor": [[3.43, 0, 0.03], [0, 3.33, 0], [0.01, 0, 3.21]]}, {"site": "Si", "mean": 3.34, "tensor": [[3.18, -0.46, 0.01], [-0.19, 3.35, -0.1], [0.01, 0.01, 3.49]]}, {"site": "O1", "mean": -1.9, "tensor": [[-2.22, 0.38, -0.25], [0.3, -1.55, -0.19], [-0.24, -0.16, -1.92]]}, {"site": "O2", "mean": -1.84, "tensor": [[-1.73, 0.68, -0.05], [0.61, -2.35, 0.1], [-0.04, 0.08, -1.43]]}, {"site": "O3", "mean": -1.82, "tensor": [[-1.49, -0.24, 0.28], [-0.21, -1.67, 0.66], [0.25, 0.72, -2.3]]}]}, "structure": {"cell": {"a": 9.566, "b": 8.696, "c": 5.277, "beta": 107.73}, "sites": [["Na", "4e", 0, 0.2001, 0.25], ["Ga", "4e", 0, 0.5976, 0.25], ["Si", "8f", 0.2087, 0.0913, 0.7668], ["O", "8f", 0.1121, 0.4215, 0.1341], ["O", "8f", 0.1408, 0.2592, 0.6965], ["O", "8f", 0.1472, 0.0098, 0.9914]], "relaxed_in": "r²SCAN", "starting_structure": "a measured one from the Crystallography Open Database"}, "ground_state": {"method": "r²SCAN", "program": "dft", "energy_above_hull_meV_per_atom": 0, "magnetic_order": "none"}, "run_times": {"this_property": ["HSE06 single point (20 atoms, 12 k-points): 10 s on 16 vCPUs (AMD EPYC).", "HSE06 DFPT permittivity and Born charges with their ground state (20 atoms, 12 k-points, further k-points of its own for the field's response): 40 s on 16 vCPUs (AMD EPYC).", "Together these used 13 vCPU-minutes."]}}